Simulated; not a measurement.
{"formula": "CaBiGaO4", "space_group": "Cmcm", "property": "Bader charges", "method": {"name": "r²SCAN, with Bader's analysis of the density", "program": "our DFT code", "known_error": "In our tests on over 100 crystals, our DFT code's and VASP's mean charges of an element differed by 0.01 e in the median, and by about 0.3 e at most, in perchlorates, where our DFT code's match a calculation with all the electrons."}, "notes": ["A Bader charge is not an oxidation state: in a salt it's usually smaller, and in an alloy it also counts how the atoms share the space.", "Our own script averages the atoms' charges, and gives any maximum of the density on a bond between two like atoms of a non-metal or metalloid to those atoms.", "The values leave out spin–orbit coupling.", "The remaining notes are on the crystal's structure and ground state.", "With spin–orbit coupling a gap in r²SCAN is usually too narrow, so it needn't be nearer the real one than the gap without."], "values": {"mean_charges_e": {"Ca": 1.62, "Bi": 1.86, "Ga": 1.85, "O": -1.33}, "mean_basin_volumes_Å3": {"Ca": 12.0, "Bi": 20.1, "Ga": 8.9, "O": 15.5}}, "structure": {"cell": {"a": 5.982, "b": 9.506, "c": 7.25}, "sites": [["Ca", "4a", 0, 0, 0], ["Bi", "4c", 0, 0.3312, 0.25], ["Ga", "4c", 0, 0.6508, 0.25], ["O", "8f", 0, 0.2415, 0.5453], ["O", "8g", 0.2301, 0.5118, 0.25]], "relaxed_in": "r²SCAN", "starting_structure": "a calculated one from the Alexandria database"}, "ground_state": {"method": "r²SCAN", "program": "our DFT code", "energy_above_hull_meV_per_atom": 92, "magnetic_order": "none"}, "notes_on_the_results": {"notes": ["The remaining notes are on the crystal's structure and ground state.", "Without spin–orbit coupling, a wide gap in r²SCAN of an oxide of Bi is typically within about 10% of the measured edge of absorption."]}, "run_times": {"this_property": ["Our DFT code, r²SCAN single point with Bader charges (14 atoms, 192 k-points): 22 s on 4 vCPUs (AMD EPYC)."]}}